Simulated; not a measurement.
{"subject": "A step of wet etching: the Ge–Ge bond of GeH₂(GeH₃)–GeH₃, attacked in water by OH⁻, with 1 further water molecule", "context": "The cluster is a free molecule that stands for one site of germanium, with no lattice to hold it. The etchant is met in TMAH, KOH and ammonia baths. Clusters and etchants are crossed systematically, so this needn't be a workable etch, and one step's rate isn't a film's etch rate.", "cluster_smiles": "[GeH3][GeH2:1][GeH3:2]", "etchant_smiles": "[OH-:3]", "numbered_atoms": "1 is the centre, 2 leaves it, and 3 or an atom like it attacks. Protons on N, O, S and halogens are free to move, so the names are of the starting forms.", "total_charge": -1, "method": {"search": "A learned potential (OrbMol-v2), with a correction for the solvent that we fitted to DFT, searched at random for the complexes, intermediates and saddles, with protons passing directly or by way of the other molecules. It kept only paths on which the named etchant breaks the named bond, though a water may bind the centre too, and which leave the cluster's other bonds whole. So an attack by another of the molecules, on another bond or on a capping group may be faster. Most of that search ran on a quicker network that we taught to copy the potential, which then refined the lowest. All structures are closed shells, so no path by way of radicals, or of the solid's own electrons and holes, was searched.", "structures_and_vibrations": "B3LYP-D4 in PySCF, in a C-PCM continuum of water with SMD's radii (but at least 2 Å for metals), then converged the lowest candidates, followed each saddle downhill to both its ends by relaxations in short steps, and gave the vibrations, by differences of its forces. Its basis is def2-SVP on H to F, and def2-TZVP on heavier atoms without the main groups' f functions, with diffuse functions on N, chalcogens and halogens. Every structure, vibration and energy here is from DFT or beyond. ", "energies": "Final energies are single points by PySCF, in the def2-TZVPD basis with density fitting, in SMD's continuum of water at 25 °C, with SMD18's radii for Br and I and at least 2 Å for each metal. Elements past Kr have def2's scalar-relativistic core potentials, and there is no other relativity, no spin–orbit coupling and no counterpoise correction. The second continuum is C-PCM, with 1.2 times the van der Waals radii (1.32 Å for H, and at least 2.4 Å for metals) and no surface tensions. The values in a vacuum are on the same structures. There most ions with two or more negative charges don't bind their last electrons, which only the basis holds in. CCSD(T) is a composite estimate of its basis limit in a vacuum, with ωB97M-V's solvation energy added: Hartree–Fock in quadruple zeta, MP2's correlation extrapolated from triple and quadruple zeta (both by PySCF), and Psi4's DLPNO-CCSD(T) less its local MP2 in triple zeta, with its normal cut-offs, but for a tight one on pairs and looser ones on triples. The bases are jun-cc-pV(n+d)Z for H, B to F and Al to Cl, cc-pwCVnZ for the d block, and aug-cc-pwCVnZ less its highest diffuse shell for the heavier p block, with core potentials from Cu on. The d block's outer cores and the heavier p block's d shells are correlated, and other cores are frozen. On 14 small reactions of ours, the local approximation was 0.014 eV (0.6% of their mean size) from canonical CCSD(T) on average, and at most 0.04 eV (3%), and bound every complex a little too weakly.", "charges_and_bond_orders": "Charges, Wiberg's bond orders (both in intrinsic atomic orbitals) and frontier levels are ωB97M-V's in SMD. Atoms are numbered by their lines in that point's own structure, and angles are in degrees.", "free_energies": "A free energy adds to each method's energy the zero-point and thermal terms of a rigid rotor and harmonic oscillator, with Grimme's free-rotor entropy for soft modes, at 1 mol/L. Each state is the lowest arrangement that was found for it, with no symmetry number or entropy of conformers, so values are for one bond. Changes of conformer and of hydrogen bonds, the moves of protons away from an intermediate's centre or within the reactants' and products' complexes, and a metal's uptake of water are all taken to be fast.", "barriers_and_rates": "The barrier is the largest rise in free energy along the path, from the separate reactants, their complex, or any intermediate that is reached before that rise's top. B3LYP-D4, with estimated thermal terms, judges which minima off the path are so reached. But where such a minimum seemed deep enough to raise the barrier, and its way in lay within about 30 kJ/mol of that top, ωB97M-V at 25 °C settles it for all methods. Every method's barrier is along the path that is lowest by ωB97M-V, which needn't be its own lowest. Rates are Eyring's, with no tunnelling or recrossing. The continuum is that of pure water at 25 °C at every temperature, which is a rough stand-in for a hot or concentrated bath, and its own entropy is counted in the energy. Bringing molecules together costs a gas's entropy here, so a barrier from the separate reactants probably grows too fast with temperature, by roughly 15 kJ/mol in 100 K, and these rates give no reliable activation energy."}, "known_errors": "These calculations missed their check against measurements, in every method. On 31 measured rates of molecules in water, ωB97M-V's barriers are 13 kJ/mol (17%) off on average, which is over a hundredfold in rate. It orders 49 of 53 clearly different pairs of molecules' rates rightly, but its differences are about as far off as the measured ones are large. Against 19 etch rates of Si, Ge and their compounds, each taken as one site's barrier, it's 27 kJ/mol (30%) off, and orders only 16 of 21 clear pairs rightly, so it doesn't predict selectivities. Its 22 activation energies are 30 kJ/mol (51%) too low on average. No molecule tested an oxidation, fluoride's attack on Si, or any bond of Si or Ge but Si–O, and nothing tested HfO₂, ZrO₂, a low-k film or any III–V compound but AlN. For bonds of Ge, ωB97M-V rightly makes SiGe slower than Si in TMAH, but with a barrier 40 kJ/mol (46%) too high. That of Ge in H₂O₂ is 57 (83%) too high, which wrongly makes it slower than Si there, though it really etches far faster. The continuum alone hydrates a small ion too weakly, so with few waters the separate reactants lie too high, by tens of kJ/mol where there are none, and the levels above them are too low. The barrier can still be much higher, with so little water to carry a proton or hydrate the group that leaves. Water's own path also runs in such a bath, so a barrier above water's doesn't mean that this etchant slows the step. In our own tests, three new searches in place of the one, with an earlier and less thorough way of following them up, moved 102 barriers by 4 kJ/mol (6%) on average, 13 of them by over 10, and by at most 26. Converging and vibrating the structures again in a triple-zeta basis on every atom moved 21 smaller cases' barriers by 1.2 kJ/mol (1.4%) on average, and by at most 4. The forces leave out the grid's response. Adding it, on a finer grid, moved 34 structures' free energies by 0.3 kJ/mol on average (0.4% of a typical barrier), and by at most 3.", "separate_reactants": {"about": "The zero of every level is the cluster alone at 1 mol/L, and the etchant together with its waters at 1 mol/L, each in the continuum.", "cluster": {"centre": "Ge2", "centre's_charge": 0.15, "centre's_neighbours": [{"atoms": "Ge2–Ge3", "group": "GeH₃, which leaves", "length_ang": 2.437, "bond_order": 0.99, "charge": 0.28}, {"atoms": "Ge2–Ge1", "group": "GeH₃", "length_ang": 2.437, "bond_order": 0.99, "charge": 0.28, "angle_from_the_leaving_atom": 111}, {"atoms": "Ge2–H7", "group": "H", "length_ang": 1.546, "bond_order": 0.97, "charge": -0.08, "angle_from_the_leaving_atom": 110}, {"atoms": "Ge2–H8", "group": "H", "length_ang": 1.546, "bond_order": 0.97, "charge": -0.08, "angle_from_the_leaving_atom": 110}], "highest_filled_eV": -9.348, "lowest_empty_eV": 1.337}, "etchant_with_its_waters": {"molecules": "OH⁻ + H₂O", "highest_filled_eV": -9.357}}, "mechanism": "direct: no adduct of the new group was found to lie on the path", "lowest_path_found": [{"point": "the reactants' complex", "molecules": "Ge₃H₈ + OH⁻ + H₂O", "free_energy_at_25_C_kJ_per_mol": {"ωB97M-V": 27.1, "PBE0-D3(BJ)": 27.6, "r²SCAN-D4": 26.2, "LC-ωPBE-D3(BJ)": 27.4, "ωB97M-V in C-PCM": 34.2}, "energy_without_thermal_terms_by_ωB97M-V_kJ_per_mol": -15.0, "centre": "Ge2", "centre's_charge": 0.14, "centre's_neighbours": [{"atoms": "Ge2–Ge3", "group": "GeH₃, which leaves", "length_ang": 2.435, "bond_order": 1.0, "charge": 0.26}, {"atoms": "Ge2–Ge1", "group": "GeH₃", "length_ang": 2.435, "bond_order": 1.0, "charge": 0.27, "angle_from_the_leaving_atom": 110}, {"atoms": "Ge2–H9", "group": "H", "length_ang": 1.543, "bond_order": 0.97, "charge": -0.08, "angle_from_the_leaving_atom": 111}, {"atoms": "Ge2–H10", "group": "H", "length_ang": 1.546, "bond_order": 0.97, "charge": -0.08, "angle_from_the_leaving_atom": 109}]}, {"point": "held point 1", "what": "No lower saddle was found for this part, in which Ge2–O4 forms and Ge2–Ge3 breaks. In its place this is the structure relaxed with Ge2–Ge3 held apart, from which DFT falls to the bonded side when it's let go.", "force_left_on_that_bond_eV_per_ang": 0.11, "free_energy_at_25_C_kJ_per_mol": {"ωB97M-V": 60.8, "PBE0-D3(BJ)": 69.9, "r²SCAN-D4": 65.9, "LC-ωPBE-D3(BJ)": 81.0, "ωB97M-V in C-PCM": 45.4}, "energy_without_thermal_terms_by_ωB97M-V_kJ_per_mol": 18.5, "centre": "Ge2", "centre's_charge": 0.67, "centre's_neighbours": [{"atoms": "Ge2–Ge3", "group": "GeH₃, which leaves", "length_ang": 3.996, "bond_order": 0.06, "charge": -0.46}, {"atoms": "Ge2–Ge1", "group": "GeH₃", "length_ang": 2.439, "bond_order": 0.96, "charge": 0.24, "angle_from_the_leaving_atom": 70}, {"atoms": "Ge2–O4", "group": "OH", "length_ang": 1.859, "bond_order": 0.68, "charge": -0.86, "hydrogen_bonds_accepted": 1, "angle_from_the_leaving_atom": 176}, {"atoms": "Ge2–H9", "group": "H", "length_ang": 1.537, "bond_order": 0.95, "charge": -0.09, "angle_from_the_leaving_atom": 77}, {"atoms": "Ge2–H10", "group": "H", "length_ang": 1.541, "bond_order": 0.94, "charge": -0.1, "angle_from_the_leaving_atom": 78}]}, {"point": "intermediate 1", "what": "an intermediate with the bond broken and a new group on the centre", "molecules": "Ge₂H₆O + GeH₃⁻ + H₂O", "free_energy_at_25_C_kJ_per_mol": {"ωB97M-V": 49.6, "PBE0-D3(BJ)": 54.9, "r²SCAN-D4": 50.0, "LC-ωPBE-D3(BJ)": 68.0, "ωB97M-V in C-PCM": 28.1}, "energy_without_thermal_terms_by_ωB97M-V_kJ_per_mol": 11.0, "centre": "Ge2", "centre's_charge": 0.68, "centre's_neighbours": [{"atoms": "Ge2–Ge3", "group": "GeH₃, which leaves", "length_ang": 4.177, "bond_order": 0, "charge": -0.41}, {"atoms": "Ge2–Ge1", "group": "GeH₃", "length_ang": 2.437, "bond_order": 0.97, "charge": 0.24, "angle_from_the_leaving_atom": 72}, {"atoms": "Ge2–O5", "group": "OH", "length_ang": 1.836, "bond_order": 0.73, "charge": -0.86, "hydrogen_bonds_accepted": 1, "angle_from_the_leaving_atom": 52}, {"atoms": "Ge2–H9", "group": "H", "length_ang": 1.545, "bond_order": 0.93, "charge": -0.11, "angle_from_the_leaving_atom": 91}, {"atoms": "Ge2–H10", "group": "H", "length_ang": 1.54, "bond_order": 0.95, "charge": -0.09, "angle_from_the_leaving_atom": 152}], "imaginary_modes_counted_as_real_per_cm": ["38i", "18i"]}, {"point": "saddle 1", "what": "Between the two ends of its descents, H16 moves from O5 to Ge3.", "unstable_mode_per_cm": "1253i", "that_mode_mostly_changes": ["O5–H16", "Ge3–H16"], "free_energy_at_25_C_kJ_per_mol": {"ωB97M-V": 91.3, "PBE0-D3(BJ)": 87.5, "r²SCAN-D4": 74.2, "LC-ωPBE-D3(BJ)": 98.6, "ωB97M-V in C-PCM": 73.2}, "energy_without_thermal_terms_by_ωB97M-V_kJ_per_mol": 57.9, "centre": "Ge2", "centre's_charge": 0.68, "centre's_neighbours": [{"atoms": "Ge2–Ge3", "group": "GeH₄, which leaves", "length_ang": 4.051, "bond_order": 0, "charge": -0.02}, {"atoms": "Ge2–Ge1", "group": "GeH₃", "length_ang": 2.445, "bond_order": 0.94, "charge": 0.2, "angle_from_the_leaving_atom": 76}, {"atoms": "Ge2–O5", "group": "O", "length_ang": 1.791, "bond_order": 0.85, "charge": -1.0, "hydrogen_bonds_accepted": 2, "angle_from_the_leaving_atom": 47}, {"atoms": "Ge2–H9", "group": "H", "length_ang": 1.55, "bond_order": 0.93, "charge": -0.12, "angle_from_the_leaving_atom": 153}, {"atoms": "Ge2–H10", "group": "H", "length_ang": 1.552, "bond_order": 0.92, "charge": -0.13, "angle_from_the_leaving_atom": 93}], "other_changing_bonds": [{"atoms": "Ge3–H16", "length_ang": 1.749, "bond_order": 0.66}, {"atoms": "O5–H16", "length_ang": 1.368, "bond_order": 0.29}]}, {"point": "the products' complex", "molecules": "Ge₂H₅O⁻ + GeH₄ + H₂O", "free_energy_at_25_C_kJ_per_mol": {"ωB97M-V": 37.4, "PBE0-D3(BJ)": 46.7, "r²SCAN-D4": 35.1, "LC-ωPBE-D3(BJ)": 41.1, "ωB97M-V in C-PCM": 33.2}, "energy_without_thermal_terms_by_ωB97M-V_kJ_per_mol": -1.1, "centre": "Ge2", "centre's_charge": 0.69, "centre's_neighbours": [{"atoms": "Ge2–Ge3", "group": "GeH₄, which leaves", "length_ang": 4.215, "bond_order": 0, "charge": 0.39}, {"atoms": "Ge2–Ge1", "group": "GeH₃", "length_ang": 2.453, "bond_order": 0.93, "charge": 0.18}, {"atoms": "Ge2–O5", "group": "O", "length_ang": 1.762, "bond_order": 0.96, "charge": -1.13, "hydrogen_bonds_accepted": 1}, {"atoms": "Ge2–H9", "group": "H", "length_ang": 1.56, "bond_order": 0.89, "charge": -0.16}, {"atoms": "Ge2–H10", "group": "H", "length_ang": 1.561, "bond_order": 0.9, "charge": -0.15}]}], "barrier": {"at_25_C_kJ_per_mol": {"ωB97M-V": 91.3, "PBE0-D3(BJ)": 87.5, "r²SCAN-D4": 74.2, "LC-ωPBE-D3(BJ)": 98.6, "ωB97M-V in C-PCM": 73.2}, "range_over_the_methods_kJ_per_mol": 25.4, "that_range_as_percent_of_ωB97M-V's_barrier": 28, "by_ωB97M-V_it_runs": "from the separate reactants to saddle 1", "its_parts_by_ωB97M-V_kJ_per_mol": {"energy_in_a_vacuum": -66.9, "the_continuum": 124.8, "zero_point_energy": -6.3, "thermal_enthalpy": 1.1, "minus_T_times_entropy": 38.6}, "the_same_rise_by_the_structures'_B3LYP-D4_kJ_per_mol": 92.9}, "rates": [{"celsius": 25, "barrier_by_ωB97M-V_kJ_per_mol": 91.3, "log10_of_the_rate_per_second_with_1_mol_per_L_of_etchant": {"ωB97M-V": -3.2, "PBE0-D3(BJ)": -2.5, "r²SCAN-D4": -0.2, "LC-ωPBE-D3(BJ)": -4.5, "ωB97M-V in C-PCM": 0.0}, "log10_of_the_dilute_rate_constant_from_the_separate_reactants_by_ωB97M-V_L_per_mol_s": -3.2}, {"celsius": 80, "barrier_by_ωB97M-V_kJ_per_mol": 99.0, "log10_of_the_rate_per_second_with_1_mol_per_L_of_etchant": {"ωB97M-V": -1.8, "PBE0-D3(BJ)": -1.2, "r²SCAN-D4": 0.7, "LC-ωPBE-D3(BJ)": -2.9, "ωB97M-V in C-PCM": 0.9}}], "net_reaction": {"about": "That bond's reaction with the neutral reagent, between separate molecules in the continuum with no explicit water, each at 1 mol/L but for water, which is pure. Against eight measured equilibria, ωB97M-V's net reactions are 28 kJ/mol (109%) too favourable for the four in which HF replaces a borate's OH, and 6 (47%) off on average for the rest.", "smiles": "O + [GeH3][GeH2][GeH3] >> [GeH4] + [OH][GeH2][GeH3]", "free_energy_at_25_C_kJ_per_mol": {"ωB97M-V": 8.3, "PBE0-D3(BJ)": 20.3, "r²SCAN-D4": 10.3, "LC-ωPBE-D3(BJ)": 12.8, "CCSD(T)": 15.0, "ωB97M-V in C-PCM": 9.5}, "energy_without_thermal_terms_by_ωB97M-V_kJ_per_mol": 27.6}, "starts_in_the_search": 9526, "series": ["Ge–GeH₃, with H or GeH₃ on the centre, in which what changes is the number of GeH₃ groups on the centre", "Ge(GeH₃)–GeH₃, with H or OH on the centre, in which what changes is the number of OH groups on the centre", "Ge(GeH₃)–GeH₃, with H or F on the centre, in which what changes is the number of F groups on the centre", "MH₂ with two M′H₃ groups, one of which leaves, in which what changes is the elements M and M′", "GeH₂(GeH₃)–GeH₃ with each etchant"], "structures_ang": {"the separate cluster": ["Ge 0.078 -1.775 1.013", "Ge -0.942 0.286 0.205", "Ge 0.616 1.564 -1.163", "H 1.325 -1.458 1.865", "H -0.905 -2.591 1.881", "H 0.518 -2.656 -0.175", "H -2.202 -0.053 -0.624", "H -1.400 1.145 1.406", "H -0.028 2.865 -1.689", "H 1.074 0.728 -2.376", "H 1.867 1.945 -0.344"], "the reactants' complex": ["Ge 1.876 1.714 -0.432", "Ge -0.453 1.409 0.212", "Ge -0.658 -0.389 1.841", "O 0.399 -1.914 -1.879", "O -2.042 -2.153 -1.208", "H 2.429 0.422 -1.071", "H 2.737 2.038 0.807", "H 2.045 2.862 -1.450", "H -1.305 1.107 -1.039", "H -0.988 2.722 0.829", "H -0.096 0.076 3.202", "H -2.129 -0.806 2.051", "H 0.140 -1.629 1.395", "H 0.750 -1.131 -1.432", "H -2.108 -2.336 -0.260", "H -0.596 -1.993 -1.566"], "held point 1": ["Ge 0.541 -1.199 0.128", "Ge -0.144 0.886 -0.934", "Ge 1.095 1.629 2.792", "O -0.810 0.474 -2.621", "O -2.443 -1.729 -2.331", "H 2.046 -1.189 0.454", "H -0.253 -1.449 1.424", "H 0.260 -2.368 -0.845", "H -1.369 1.561 -0.297", "H 0.997 1.892 -1.174", "H 2.299 0.666 3.246", "H 0.078 1.034 3.885", "H 1.570 2.840 3.740", "H -1.904 -2.315 -1.779", "H -1.866 -0.938 -2.468", "H -0.096 0.205 -3.221"], "intermediate 1": ["Ge 1.509 -1.534 -0.314", "Ge 1.658 0.808 0.345", "Ge -2.123 -0.624 1.397", "O -0.594 1.703 -2.574", "O 0.027 1.610 0.089", "H 0.634 -1.662 -1.575", "H 2.916 -2.087 -0.630", "H 0.891 -2.383 0.812", "H 2.038 1.002 1.829", "H 2.586 1.646 -0.554", "H -3.636 -0.456 1.900", "H -2.434 -1.914 0.499", "H -1.658 -1.474 2.672", "H -0.379 1.695 -1.607", "H -0.749 2.636 -2.783", "H -0.683 1.033 0.493"], "saddle 1": ["Ge 1.588 -1.276 -0.509", "Ge 1.598 1.053 0.237", "Ge -2.010 -0.347 1.436", "O -0.989 1.193 -2.296", "O -0.064 1.714 0.144", "H 0.867 -2.193 0.503", "H 0.848 -1.407 -1.860", "H 3.018 -1.831 -0.705", "H 2.522 1.906 -0.669", "H 2.121 1.154 1.695", "H -2.438 -1.523 0.490", "H -1.462 -1.140 2.675", "H -3.402 0.139 1.973", "H -0.629 0.312 -2.479", "H -0.640 1.409 -1.378", "H -0.928 0.837 0.741"], "the products' complex": ["Ge 1.579 -1.347 -0.620", "Ge 1.741 0.973 0.160", "Ge -2.084 -0.174 1.508", "O -1.010 0.849 -2.269", "O 0.709 2.049 -0.779", "H 2.468 -2.301 0.216", "H 0.139 -1.904 -0.558", "H 2.047 -1.477 -2.090", "H 1.382 1.016 1.677", "H 3.238 1.406 0.052", "H -0.916 -0.984 2.094", "H -3.305 -0.283 2.441", "H -2.455 -0.734 0.123", "H -0.325 1.314 -1.657", "H -1.535 0.297 -1.671", "H -1.674 1.301 1.373"]}, "run_times": ["search by a learned potential (OrbMol-v2) plus a model of solvation, 2 runs (11 to 16 atoms): 83 to 942 s each on 16 vCPUs (AMD EPYC, Intel Xeon).", "convergence of saddles, with the descents to their ends, by B3LYP-D4 in C-PCM water, in PySCF, 2 runs (16 atoms): 343 to 439 s each on 8 vCPUs (AMD EPYC, Intel Xeon).", "relaxation of the lowest candidates by B3LYP-D4 in C-PCM water, in PySCF, 4 runs (16 atoms): 24 to 324 s each on 8 vCPUs (AMD EPYC, Intel Xeon).", "vibrations by B3LYP-D4 in C-PCM water, in PySCF, 5 runs (16 atoms): 177 to 239 s each on 16 vCPUs (AMD EPYC, Intel Xeon).", "relaxation of the lowest candidates by B3LYP-D4 in C-PCM water, in PySCF, 5 runs (3 to 11 atoms): 17 to 58 s each on 4 vCPUs (AMD EPYC).", "vibrations by B3LYP-D4 in C-PCM water, in PySCF, 5 runs (3 to 11 atoms): 7 to 227 s each on 4 vCPUs (AMD EPYC).", "search by a learned potential (OrbMol-v2) plus a model of solvation, 4 runs (3 to 9 atoms): 10 to 234 s each on 4 vCPUs (AMD EPYC).", "def2-TZVPD single points in PySCF, in four functionals in SMD water, and in ωB97M-V also in C-PCM and a vacuum, 10 runs (3 to 16 atoms): 18 to 457 s each on 4 vCPUs (AMD EPYC, Intel Xeon)."]}